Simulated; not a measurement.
{"property": "binding of a point defect to a dislocation", "host": "InP", "host_structure": "zinc-blende", "dislocation": "30° Shockley partial", "burgers_vector": "1/6⟨112⟩, 2.41 Å long", "line": "⟨110⟩", "glide_plane": "{111}", "core": "In core", "form": "glide set, with its core atoms paired along the line", "defect": "Be in place of In", "series": ["Substitutes for In, and its vacancy, at the 30° Shockley partial (In core) in InP, by defect", "Be in place of In at the dislocations of InP, by dislocation"], "definition": "The defect's energy in the perfect crystal less that at its best place found at the core, each over the same cell without it, so that a positive value means attraction. The defect is defined by the atoms added and removed, and may take any shape. The main value has the Fermi level 65% of the way up each method's own gap, which is about as near to the middle as the clean cores stay neutral in HSE06, and on each side the charge that HSE06 makes stable there, among those found. The cores' own bands keep their filling.", "cell": "A periodic cell of 576 atoms, 16.7 Å long along the line, has two straight dislocations of opposite sign, joined by a ribbon of intrinsic stacking fault. Each lies 20 Å from the nearest other, and the cell was strained to cancel its mean stress, except along the line. The two cores are chemically unlike, and can carry opposite charges, which shifts each one's electrostatic potential. One dislocation takes the defect.", "method": "Plane-wave PAW DFT in our DFT code, at 0 K, with no vibrations or spin–orbit coupling. Every run has a cutoff of 330 eV (the middle of its fade, and below the program's default for many elements) and Gaussian smearing of 0.01 eV. r²SCAN relaxed the structures, at its own lattice. The values in HSE06 and a dielectric-dependent r²SCAN hybrid (10.3% exact exchange, which is 1/ε∞ in r²SCAN) are single points on those. Each supercell's energy follows our DFT code's search for lower electronic states, magnetic ones included. The reference is a perfect supercell of 576 atoms with the same length along the line. Forces are under 0.02 eV/Å, at the k-point (¼, ¼, ¼). Charged cells have Kumagai and Oba's correction, with r²SCAN's static permittivity (a mean of 12.7), and the two cells are aligned by the potential at the atoms farthest from the cores. A charge counts only where our own test finds its carriers bound to the defect, and not spread through the cell or along a core. A carrier that only a hybrid's own relaxation would trap is missed.", "search": "At the core the learned potential PET-MAD made 62 relaxations, from unlike sites and from random leaps. At each charge of the main search another learned potential relaxed 41 starts. DFT relaxed 25 structures: the lowest of those and some sites picked for their strain or bonding, and at other charges its own lowest and some with a bond opened. The perfect crystal was searched likewise, with 3 in DFT.", "known_errors": "This kind of calculation missed its small check against measurements. In Si, r²SCAN binds neutral O 44% and neutral B 90% more strongly than measured, and neutral Au 53% more weakly, though measurements average over sites. A weaker check of sites, mostly against images of nitride alloys, passed with 9 of 10: in eight cases in GaN, AlN and diamond (four from one experiment) r²SCAN puts the solute on the observed side of the core, as its size alone would, and in GaN it picks the dislocation that gathers more Al, but not the one that gathers more Mg. Binding energies in other hosts, and the charge levels, are unchecked. In 15 repeats, a cell with 1.8 times the atoms changed r²SCAN's binding by 0.025 eV (3%) on average, and by up to 0.08 eV (20%) for a charged dopant in GaAs. In 5, a longer line changed it by 0.016 eV (1%) on average. In 29 random cases, two searches from different seeds, one twice as wide and neither with exchanges of atoms, gave main values within 0.05 eV in 25. For a vacancy and an interstitial in SiC they differed by 0.6 and 0.7 eV (19 and 66%). In 6 cases the energy at some charge differed by over 0.1 eV, so the other charges and the levels are less sure. On 67 bindings in 14 semiconductors, r²SCAN in VASP differed by 0.024 eV (2%) on average, and at most by 0.18 eV (43%), for Cu in InP. That leaves out five in which VASP ended in another spin state, and those in which it gave no value. In 58 tests of r²SCAN, PBEsol and RPBE on small cells, these settings gave forces within 0.5% of those at 600 eV with the default cores.", "doubts": ["A charged defect's binding here includes the electrostatic potential of a charged line, which depends on the distance to the other core, and in a real crystal on its screening."], "charge": {"at_the_core": 1, "in_the_perfect_crystal": -1}, "binding_energy_eV": {"r²SCAN": 0.73, "HSE06": 0.85, "dielectric-dependent r²SCAN hybrid": 0.69}, "agreement": "All find attraction. They span 0.16 eV, or 21% of their mean size.", "by_charge": {"+3": {"r²SCAN at the core": "3 P at 2.14–2.16 Å, 0.0 μB, but not stable while the clean core is neutral, so the core itself may hold these carriers", "r²SCAN in the perfect crystal": "not calculated"}, "+2": {"r²SCAN at the core": "3 P at 2.14–2.16 Å, 1.0 μB, but not stable while the clean core is neutral, so the core itself may hold these carriers", "r²SCAN in the perfect crystal": "not calculated"}, "+1": {"r²SCAN at the core": "3 P at 2.14–2.16 Å, 0.0 μB", "r²SCAN in the perfect crystal": "leaves holes in a band"}, "0": {"r²SCAN at the core": "4 P at 2.20–2.26 Å, 1.0 μB, and metastable, as freeing carriers to a band gains 0.22 eV", "r²SCAN in the perfect crystal": "leaves holes in a band"}, "−1": {"r²SCAN at the core": "4 P at 2.20–2.27 Å, 0.0 μB", "r²SCAN in the perfect crystal": "4 P at 2.26 Å, 0.0 μB", "binding_eV": {"r²SCAN": 0.01, "HSE06": 0.01}}}, "charge_levels": {"about": "Transitions between the charges that count, in eV above the perfect crystal's valence edge, so with no shallow, hydrogen-like ones. HSE06 has only the charges that r²SCAN makes stable in or near its gap, at the core or in the crystal. The core's are given only within the window in which the clean core stays neutral, as judged by the clean array's bands and by opening a bond to trap two carriers.", "r²SCAN": {"crystal's_gap": 1.03, "in_the_perfect_crystal": "none found", "window": [0.56, 1.01], "at_the_core": "none found", "binding_eV_with_the_Fermi_level_at_the_window's_ends": [0.95, 0.05]}, "HSE06": {"crystal's_gap": 1.36, "in_the_perfect_crystal": "none found", "window": [0.83, 1.33], "at_the_core": "none found", "binding_eV_with_the_Fermi_level_at_the_window's_ends": [0.96, 0.01]}}, "by_place": {"about": "r²SCAN's binding at each unlike place that it relaxed, with the charge −1 there and in the perfect crystal. It leaves out 3 where the defect didn't hold that charge or the other dislocation changed, which may be lower.", "columns": ["x from the core's middle (Å)", "y", "the clean site's volume (% over the crystal's)", "nearest atoms", "binding (eV)"], "rows": [[-1.1, 4.0, -1.8, "4 P at 2.20–2.27 Å", 0.01], [-10.2, -9.7, 0.1, "4 P at 2.26–2.27 Å", -0.02, "between the dislocations"], [-1.1, 4.1, -4.1, "4 P at 2.20–2.26 Å", -0.04]]}, "structures_in_r²SCAN": {"about": "Of the main states. Atoms are given in Å from the guest, with z along the line, and at the core y normal to {111}. The crystal's nearest neighbours are 2.56 Å apart. A Löwdin charge depends on its basis, and suits only a comparison of the two places.", "clean_core": {"period_ang": 8.35, "in_8.35_ang_of_line": {"rings_of_3_4_5_or_7_atoms": {"5": 3}, "atoms_without_their_four_usual_neighbours": {"In bonded to 1 In and 3 P": 2}}, "shortest_and_longest_bonds_ang": {"In–P": [2.51, 2.65], "In–In": [2.8, 2.8]}, "least_and_greatest_bond_angle_deg": [89, 128]}, "at_the_core": {"ang_from_the_core's_middle": 0.9, "side": "the extra half-plane's (compressed)", "clean_site's_Voronoi_volume_percent_over_the_crystal's": 5.0, "clean_site's_neighbours": {"In": 1, "P": 3}, "electron's_potential_energy_at_the_clean_site_over_the_far_atoms'_eV": 0.58, "nearest_atoms": "3 P at 2.14–2.16 Å", "ang_off_its_site": 0.69, "host_atoms_that_moved_over_0.3_bonds": 0, "Lowdin_charge_e": 1.36, "moment_added_to_the_cell_muB": 0.0, "charge_correction_eV": 0.06, "atoms": ["Be 0.00 0.00 0.00", "P 0.02 2.14 0.05", "P 1.84 -1.02 -0.44", "P -1.86 -1.00 0.46", "In -3.24 -0.25 -1.64", "In 3.27 -0.24 1.59", "In -1.15 3.14 -1.99", "In 2.34 3.16 -0.16", "In -1.18 3.15 2.07", "In -1.83 -3.57 0.76", "In 1.81 -3.59 -0.82", "In 3.33 -0.25 -2.41", "In -3.34 -0.25 2.43", "In -0.02 -0.05 4.22", "P -2.06 -1.09 -3.76", "P 2.15 -1.15 3.74", "P -3.53 2.28 -1.84"]}, "in_the_perfect_crystal": {"nearest_atoms": "4 P at 2.26 Å", "ang_off_its_site": 0.0, "host_atoms_that_moved_over_0.3_bonds": 0, "Lowdin_charge_e": 1.37, "moment_added_to_the_cell_muB": 0.0, "charge_correction_eV": 0.05, "atoms": ["Be 0.00 0.00 0.00", "P -2.13 -0.75 0.00", "P 0.00 2.26 0.00", "P 1.07 -0.75 -1.85", "P 1.06 -0.75 1.85", "In -3.52 -0.01 -2.01", "In -1.16 3.33 -2.01", "In -3.52 -0.02 2.02", "In -1.16 3.33 2.02", "In -2.36 -3.30 0.00", "In 1.18 -3.30 -2.05", "In 2.33 3.33 0.00", "In 1.18 -3.30 2.05", "In 3.51 -0.01 -2.05", "In 3.51 -0.01 2.05", "In 0.03 -0.02 -4.07", "In 0.03 -0.02 4.07"]}}, "run_times": ["r²SCAN relaxation of the host alone in the dipole's cell, with a search for lower electronic states, in our DFT code (576 atoms): 53 s on one H100.", "a search of a defect's sites and shapes, with the learned potential PET-MAD, 2 runs (576 atoms): 134 to 148 s each on 16 vCPUs (Intel Xeon).", "r²SCAN relaxation of the defect in the dipole's cell, with a search for lower electronic states, in our DFT code, 25 runs (576 atoms): 46 to 184 s each on one H200.", "relaxations with a learned potential, and not DFT, 8 runs (576 atoms): 4 to 8 s each on one shared H100.", "r²SCAN relaxation of the host after the guest has left, in the dipole's cell, with a search for lower electronic states, in our DFT code (576 atoms): 75 s on one H200.", "HSE06 single point of the defect in the dipole's cell, with a search for lower electronic states, in our DFT code, 3 runs (576 atoms): 112 to 121 s each on one H200.", "HSE06 single point of the host alone in the dipole's cell, with a search for lower electronic states, in our DFT code (576 atoms): 116 s on one H100.", "r²SCAN relaxation of carriers that the clean core traps, in the dipole's cell, with a search for lower electronic states, in our DFT code, 2 runs (576 atoms): 49 to 128 s each on one H200.", "HSE06 single point of carriers that the clean core traps, in the dipole's cell, with a search for lower electronic states, in our DFT code (576 atoms): 108 s on one H200.", "dielectric-dependent r²SCAN hybrid single point of the defect in the dipole's cell, with a search for lower electronic states, in our DFT code (576 atoms): 152 s on one H200.", "dielectric-dependent r²SCAN hybrid single point of the host alone in the dipole's cell, with a search for lower electronic states, in our DFT code (576 atoms): 146 s on one H200.", "r²SCAN relaxation of the host alone in the perfect supercell, with a search for lower electronic states, in our DFT code (576 atoms): 46 s on one H100.", "r²SCAN relaxation of the defect in the perfect supercell, with a search for lower electronic states, in our DFT code, 3 runs (576 atoms): 55 to 106 s each on one H200.", "HSE06 single point of the defect in the perfect supercell, with a search for lower electronic states, in our DFT code (576 atoms): 114 s on one H200.", "HSE06 single point of the host alone in the perfect supercell, with a search for lower electronic states, in our DFT code (576 atoms): 111 s on one H200.", "dielectric-dependent r²SCAN hybrid single point of the defect in the perfect supercell, with a search for lower electronic states, in our DFT code (576 atoms): 148 s on one H200.", "dielectric-dependent r²SCAN hybrid single point of the host alone in the perfect supercell, with a search for lower electronic states, in our DFT code (576 atoms): 148 s on one H200."]}